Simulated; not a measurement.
{"material": "amorphous Ga₁₃In₈Se₇₉", "family": "infrared chalcogenide glasses", "design": {"base": "Se", "second": "Ga", "second_percent": 13, "third": "In", "third_percent": 8, "fourth": null, "fourth_percent": 0}, "nominal_atomic_percent": {"Ga": 13.0, "In": 8.0, "Se": 79.0}, "method": "One cell of this glass. A learned potential (a NEP) made a melt of about 100 atoms at 1400 K. The DFT code then cooled it on r²SCAN+rVV10's own forces, from 1200 to 300 K at 14 K/ps under 0.3 GPa, at Γ, with large-core PAW datasets, a cutoff of 300 eV, a smearing of 0.15 eV, steps of 10 fs and a loose convergence of the electrons. It then relaxed the atoms and the volume at 0 K, with its usual datasets. One cell's values scatter about the glass's. The load was chosen to bring six trial glasses near their measured densities when a learned potential cooled them. So fast a quench leaves more disorder than a real glass has, and the composition may really crystallise or unmix. The DFT code calculated the cells in r²SCAN+rVV10 at Γ, without spin. A cell counts as relaxed if no force is over 0.15 eV/Å. A learned potential proposes how the ions follow a strain or a field, and directions in which it slides are pinned. That can leave one cell's modulus a fifth too high. The moduli are Voigt's averages, an upper bound. Neighbours are counted within 0.4 Å of the sum of their covalent radii but not across four-membered rings, and their means are over the atoms. The mean bond length averages each kind of bond's median. The formation energy is from the elements' crystals, in the same build and at the same cutoff but on their own k-meshes, with no correction. The electrons' responses are plain r²SCAN's. ε∞ and the Born charges are by perturbation theory, on a shifted 2×2×2 mesh. The spectrum is the DFT code's, of independent electrons on a 2×2×2 mesh, with the empty bands raised by HSE06's shift. Tauc's line is fitted where α is 100,000 to 400,000 per cm. The index is at 1550 nm, from that spectrum alone. The index leaves out the defects' absorption, below the Tauc gap or under 0.25 eV in r²SCAN. From that cut up to the foot of the range of Tauc's fit, or to 0.2 eV above the cut if that is higher, ε₂ is capped by a curve of Tauc's form, (1 − cut/E)², which is scaled to meet the spectrum there, so that ε₂ falls to zero with no step. That shape is a choice. The cut, and the share of ε₂ that the cap keeps, are the whole glass's. A nearly gapless cell's index can be a fifth from the others'.", "check_against_measurements": "None of these values has been checked against measurements.", "atoms_in_the_cell": {"Ga": 14, "In": 8, "Se": 81}, "density_g_per_cm3": 4.537, "youngs_modulus_gpa": null, "mean_coordination": 2.66, "mean_bond_length_angstrom": 2.457, "formation_energy_ev_per_atom": -0.255, "static_dielectric_constant": 11.725, "refractive_index": 2.61, "tauc_gap_ev": 1.595, "bulk_modulus_gpa": null, "shear_modulus_gpa": null, "electronic_dielectric_constant": 7.989, "hse06_gap_between_levels_at_gamma_ev": 0.58, "failures": [], "structure_relaxed_by_dft": {"cubic_cell_side_angstrom": 14.478, "positions_angstrom": {"Ga": [[5.948, 5.649, 3.301], [11.658, 8.381, 7.612], [0.478, 10.609, 12.834], [5.92, 0.013, 8.694], [3.461, 5.563, 5.193], [3.08, 1.102, 8.776], [2.639, 12.024, 7.656], [7.642, 12.364, 6.404], [10.204, 10.721, 4.752], [6.813, 6.294, 10.839], [3.421, 8.619, 6.839], [12.083, 9.287, 11.232], [13.68, 11.586, 6.387], [0.531, 9.251, 9.144]], "In": [[5.988, 6.06, 7.481], [10.605, 5.48, 1.949], [12.353, 8.0, 0.091], [8.246, 8.879, 8.334], [8.544, 7.706, 13.962], [2.205, 6.989, 2.085], [10.717, 0.902, 8.045], [3.179, 2.905, 2.22]], "Se": [[8.067, 0.998, 0.367], [3.81, 13.322, 9.341], [3.842, 11.788, 5.619], [0.472, 8.343, 13.858], [4.394, 0.843, 3.083], [2.235, 12.816, 1.518], [8.642, 6.194, 7.981], [13.862, 9.215, 6.924], [9.888, 8.67, 5.968], [10.609, 6.097, 13.836], [11.045, 0.012, 13.132], [7.844, 8.48, 1.861], [7.424, 2.321, 2.219], [6.664, 2.703, 11.852], [0.356, 5.578, 3.217], [5.614, 4.351, 5.403], [11.384, 10.436, 2.655], [5.178, 9.325, 14.235], [9.701, 12.818, 7.783], [1.875, 3.995, 4.231], [4.835, 5.719, 9.72], [2.85, 9.873, 8.87], [10.67, 2.892, 2.03], [4.061, 9.896, 12.25], [13.418, 12.008, 14.14], [8.042, 4.002, 13.347], [8.695, 2.307, 8.782], [6.894, 10.941, 14.464], [3.149, 2.991, 13.094], [12.21, 5.33, 5.897], [5.858, 12.672, 1.259], [0.691, 7.258, 10.436], [8.316, 1.343, 10.941], [6.093, 14.252, 6.264], [5.151, 2.211, 9.118], [13.888, 10.838, 10.638], [8.601, 9.442, 12.067], [0.882, 4.067, 8.842], [8.173, 1.033, 5.661], [1.489, 2.927, 0.304], [12.249, 6.112, 8.127], [11.302, 10.073, 13.38], [12.877, 2.476, 1.45], [6.788, 8.731, 10.688], [0.282, 2.963, 10.835], [11.21, 1.762, 5.629], [10.668, 9.76, 9.325], [2.391, 6.482, 7.044], [13.159, 13.605, 3.151], [0.468, 12.972, 7.761], [0.329, 13.745, 0.551], [12.986, 2.963, 13.552], [8.152, 0.366, 3.48], [6.659, 5.941, 13.236], [10.898, 2.338, 12.75], [12.929, 7.01, 11.199], [0.202, 2.52, 7.216], [11.406, 12.519, 5.969], [2.447, 9.965, 5.062], [8.978, 5.558, 10.22], [3.657, 6.052, 0.141], [12.327, 7.31, 2.597], [3.219, 0.839, 12.36], [6.11, 14.4, 14.159], [5.089, 4.505, 1.269], [1.387, 0.9, 10.643], [14.343, 11.812, 3.95], [2.349, 14.203, 3.435], [5.857, 8.5, 6.552], [2.29, 1.615, 6.588], [4.277, 7.344, 3.705], [2.601, 11.652, 12.831], [6.656, 11.146, 8.266], [12.502, 0.052, 9.693], [7.517, 12.94, 9.668], [10.892, 13.463, 11.015], [8.258, 6.476, 3.148], [10.316, 3.95, 5.76], [8.055, 11.594, 4.251], [11.182, 12.668, 2.102], [1.202, 9.276, 1.457]]}}, "notes_on_the_results": {"why_null": "Values of youngs_modulus_gpa, bulk_modulus_gpa and shear_modulus_gpa that aren't known to be sound are left out."}, "run_times": ["melt and quench on a learned NEP in LAMMPS, and an anneal on PET-MAD-S 1.6, of which only 4 hot melts are used here, 6 runs (97 to 103 atoms): 756 to 872 s each on 4 vCPUs (AMD EPYC, Intel Xeon).", "r²SCAN+rVV10 dynamics in the DFT code, for one of a quench's four stages, 16 runs (97 to 103 atoms): 190 to 252 s each on one H100.", "r²SCAN+rVV10 relaxation, 4 runs (97 to 103 atoms): 96 to 285 s each on 8 vCPUs (AMD EPYC, Intel Xeon).", "r²SCAN optical spectrum and HSE06 levels in the DFT code, 4 runs (97 to 103 atoms): 110 to 209 s each on 16 vCPUs (AMD EPYC, Intel Xeon).", "r²SCAN+rVV10 elastic constants in the DFT code, with the ions' moves proposed by the learned potential PET-MAD-S 1.6, 4 runs (97 to 103 atoms): 225 to 525 s each on 16 vCPUs (AMD EPYC, Intel Xeon).", "r²SCAN response to a field in the DFT code, 4 runs (97 to 103 atoms): 20 to 30 s each on one H100.", "r²SCAN+rVV10 force constants in the DFT code, along moves proposed by the learned potential PET-MAD-S 1.6, 4 runs (97 to 103 atoms): 152 to 225 s each on 16 vCPUs (AMD EPYC, Intel Xeon)."]}